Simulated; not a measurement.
{"formula": "Ba2FeSbO6", "space_group": "Fm-3m", "property": "orbital make-up of the electronic states", "method": {"name": "r²SCAN+U (U = 2.5 eV on Fe), with Löwdin's projections of the states", "program": "our DFT code", "known_error": "In our tests on eleven compounds of Cr to Ni, VASP's U, which acts on other orbitals than our DFT code's, gave the d states 1 to 9 points more of the valence edge, in one made the lowest empty state another band's, and moved the d states' centre up by up to 0.4 eV and the anion's p down by up to 0.6 in the five where those were compared, while another choice of orbitals often changes a share by 10 to 60% of itself."}, "notes": ["Our DFT code projects the states on free atoms' orbitals, made orthogonal by Löwdin's method, and our own script averages over energy, so counts and shares are approximate.", "A shell's centre is the mean energy of the middle 80% of its filled states, over all its element's atoms, and its marks are the means around their 10% and 90% points. Its count includes its share of the bonds, so a formally empty shell has one too.", "What a shell has below the lowest energy that is counted, as in the 2s bands of N, O and F, is left out, so its count can be short.", "Energies are from the valence-band top, and states are counted down to −12 eV, or −17 for Ba 5p and Sb 5s. A shell may have gaps between its marks, so its centre is a mean and needn't be a level. Weight in a distant band can pull a mark far out, and the centre too.", "The U lowers the filled states of the shell that it acts on and raises the empty ones, so these figures depend on its size.", "The shares of the highest filled and the lowest empty state are means over any states that are degenerate with them. Those within 0.3 eV can differ, since a flatter band nearby can outweigh that state.", "The rest of the states lies in shells that aren't named, such as most elements' outer s, or in no orbital, as between the atoms. Most metals' empty p shells aren't projected on, so their neighbours' counts and shares take in part of that weight.", "The empty d shell of Ba is projected on for the shares, and not for the counts.", "The d shell of Ba is wide enough to take in part of the neighbours' states, so its weight in the filled states can be too high.", "These states are calculated without spin–orbit coupling, which would split Ba 5p and Sb 5p.", "The remaining notes are on the crystal's structure and ground state.", "In our tests on oxides, the gap in r²SCAN with a U missed measured ones by 0.5 eV on average, and was about as often too wide as too narrow.", "r²SCAN+U can choose the wrong magnetic order, or give one to a crystal that really has none."], "values": {"filled_shells": {"Ba 5p": {"electrons_per_atom": 5.9, "centre_eV": -10.12, "lower_mark_eV": -10.4, "upper_mark_eV": -8.6}, "Fe 3d": {"electrons_per_atom": 5.7, "centre_eV": -5.74, "lower_mark_eV": -7.0, "upper_mark_eV": -1.8}, "Sb 5s": {"electrons_per_atom": 0.7, "centre_eV": -8.06, "lower_mark_eV": -8.5, "upper_mark_eV": -5.5}, "Sb 5p": {"electrons_per_atom": 1.1, "centre_eV": -4.53, "lower_mark_eV": -6.7, "upper_mark_eV": -2.0}, "O 2p": {"electrons_per_atom": 5.2, "centre_eV": -1.93, "lower_mark_eV": -5.6, "upper_mark_eV": -0.5}}, "shares_within_0.3_eV_of_the_valence_band_top_percent": {"O 2p": 94, "Fe 3d": 3, "Ba 5d": 1, "the rest": 2}, "shares_within_0.3_eV_of_the_conduction_band_bottom_percent": {"Fe 3d": 87, "O 2p": 10, "Ba 5d": 1, "Sb 5s": 1, "the rest": 1}, "shares_of_the_highest_filled_state_percent": {"O 2p": 82, "Fe 3d": 15, "the rest": 3}, "shares_of_the_lowest_empty_state_percent": {"Fe 3d": 65, "Sb 5s": 15, "O 2p": 13, "the rest": 7}}, "structure": {"cell": {"a": 8.111}, "sites": [["Ba", "8c", 0.25, 0.25, 0.25], ["Fe", "4a", 0, 0, 0], ["Sb", "4b", 0.5, 0.5, 0.5], ["O", "24e", 0.253, 0, 0]], "relaxed_in": "r²SCAN+U (U = 2.5 eV on Fe)", "starting_structure": "a calculated one from the Alexandria database"}, "ground_state": {"method": "r²SCAN+U", "program": "our DFT code", "energy_above_hull_meV_per_atom": 0, "magnetic_order": "antiferromagnetic"}, "notes_on_the_results": {"notes": ["The highest energy at which Ba 5p holds most of the states is −9.79 eV, and the next band begins 0.95 eV above that."]}, "run_times": {"this_property": ["Our DFT code, r²SCAN+U single point with density of states, 2 runs (20 atoms, 75 k-points, 700-point k-mesh for the density of states, spin-polarised): 41 to 44 s each on 16 vCPUs (AMD EPYC).", "Of these, the runs added for the analysis of the shells (methods run: r²SCAN+U) used 12 vCPU-minutes.", "Of these, the runs added for the analysis of the band edges (methods run: r²SCAN+U) used 11 vCPU-minutes.", "A calculation may also rest on runs that weren't added for it."]}}